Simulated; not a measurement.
{"formula": "CaMgGa3", "space_group": "Cmcm", "property": "orbital make-up of the electronic states", "method": {"name": "r²SCAN, with Löwdin's projections of the states", "program": "our DFT code", "known_error": "In our tests on 61 crystals, our DFT code and VASP agreed within 0.05 eV on a centre and 1 point on a share nine times in ten, but another choice of orbitals often changes a share by 10 to 60% of itself, and typically moves a centre by 0.1 eV, or by 0.3 for an early metal's d and 0.7 for a metal's p."}, "notes": ["Our DFT code projects the states on free atoms' orbitals, made orthogonal by Löwdin's method, and our own script averages over energy, so counts and shares are approximate.", "A shell's centre is the mean energy of the middle 80% of its filled states, over all its element's atoms, and its marks are the means around their 10% and 90% points. Its count includes its share of the bonds, so a formally empty shell has one too.", "Energies are from the Fermi level, and states are counted down to −17 eV. A shell may have gaps between its marks, so its centre is a mean and needn't be a level. Weight in a distant band can pull a mark far out, and the centre too.", "Densities of states are of both spins, and are converged to about 5%, except beside narrow peaks and in dips. Those at the Fermi level are averaged over about 0.1 eV, so beside a steep edge they take in its tail.", "The rest of the states lies in shells that aren't named, such as most elements' outer s, or in no orbital, as between the atoms. Most metals' empty p shells aren't projected on, so their neighbours' counts and shares take in part of that weight.", "The empty d shell of Ca is projected on for the shares, and not for the counts.", "The d shell of Ca is wide enough to take in part of the neighbours' states, so its weight at the Fermi level can be too high."], "structure": {"cell": {"a": 4.254, "b": 24.243, "c": 4.195}, "sites": [["Ca", "4c", 0, 0.0773, 0.25], ["Mg", "4c", 0, 0.794, 0.25], ["Ga", "4c", 0, 0.3731, 0.25], ["Ga", "4c", 0, 0.4746, 0.25], ["Ga", "4c", 0, 0.682, 0.25]], "relaxed_in": "r²SCAN", "starting_structure": "a calculated one from the Alexandria database"}, "values": {"filled_shells": {"Ga 4s": {"electrons_per_atom": 1.2, "centre_eV": -6.62, "lower_mark_eV": -9.1, "upper_mark_eV": -2.6}, "Ga 4p": {"electrons_per_atom": 2.8, "centre_eV": -2.49, "lower_mark_eV": -6.8, "upper_mark_eV": -0.5}}, "states_at_the_fermi_level_per_eV_per_atom": 0.38, "mean_states_per_eV_per_atom_in_ranges_from_the_fermi_level": {"−1.5 to 0 eV": 0.48, "−0.3 to 0 eV": 0.4, "0 to 0.3 eV": 0.34, "0 to 1.5 eV": 0.28}, "shares_at_the_fermi_level_percent": {"Ga 4p": 71, "Ca 3d": 20, "Ga 4s": 3, "the rest": 6}, "states_at_the_fermi_level_per_eV_per_atom_of_its_element": {"Ca 3d": 0.38, "Ga 4s": 0.02, "Ga 4p": 0.45}}, "ground_state": {"method": "r²SCAN", "program": "our DFT code", "energy_above_hull_meV_per_atom": 28, "magnetic_order": "none"}, "notes_on_the_results": {"notes": ["Within 1.5 eV of the Fermi level the density of states, per eV and atom and averaged over about 0.1 eV, is highest (0.58) at −1.20 eV. It stays above half of that from −2.93 to +0.33 eV, which reaches beyond those 1.5 eV. Within 1.5 eV of the Fermi level it is lowest (0.24) at +0.85 eV.", "The remaining notes are on the crystal's structure and ground state.", "The crystal lies 28 meV per atom above another structure of this formula, one from OQMD in space group I-4m2."]}, "run_times": {"this_property": ["Our DFT code, r²SCAN single point with density of states, 2 runs (10 atoms, 9×9×9 k-mesh, 16×16×16 k-mesh for the density of states): 50 s each on 16 vCPUs (AMD EPYC).", "Of these, the runs added for the analysis of the shells (methods run: r²SCAN) used 13 vCPU-minutes.", "Of these, the runs added for the analysis of the Fermi level (methods run: r²SCAN) used 13 vCPU-minutes.", "A calculation may also rest on runs that weren't added for it."]}}